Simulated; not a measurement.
{"formula": "H2Te2O3F4", "space_group": "Fdd2", "property": "spin–orbit splittings at the band edges", "method": {"name": "r²SCAN with spin–orbit coupling", "program": "dft", "known_error": "In our tests on 11 semiconductors with no atom heavier than tellurium, r²SCAN's split-off energies were typically 5% under the measured ones (in Carrier and Wei, arXiv:cond-mat/0403409), while its gaps are usually too narrow, and its spin splittings have had only one test against measurement (Sakano et al., arXiv:1205.3005)."}, "notes": ["The bands, and so the gap, were made self-consistent with spin–orbit coupling, with no atom moved.", "Coordinates of k are in the reciprocal axes of the conventional cell.", "The remaining notes are on the crystal's structure and ground state.", "In a crystal of molecules, the gap in r²SCAN+rVV10 was typically 35 to 45% narrower than by G₀W₀ in our tests.", "With spin–orbit coupling a gap in r²SCAN+rVV10 is usually too narrow, so it needn't be nearer the real one than the gap without."], "values": {"r²SCAN_gap_without_the_coupling_eV": 5.21, "r²SCAN_gap_with_the_coupling_eV": 5.08, "valence_top_at": "near k = (0.54, 0.04, 0.49)", "conduction_bottom_at": "near k = (0.5, 0, 0.5)", "valence_spin_splitting_meV": 1, "conduction_spin_splitting_meV": 16, "conduction_spin_splitting_coefficient_α_eV_Å": 0.1}, "structure": {"cell": {"a": 11.57, "b": 20.622, "c": 4.681}, "sites": [["H", "16b", 0.1233, 0.1007, 0], ["Te", "16b", 0.1101, 0.4487, 0.9611], ["O", "8a", 0, 0, 0.6737], ["O", "16b", 0.066, 0.3676, 0.1213], ["F", "16b", 0.035, 0.0692, 0.2268], ["F", "16b", 0.0469, 0.21, 0.0587]], "relaxed_in": "r²SCAN+rVV10", "starting_structure": "a measured one from the Crystallography Open Database"}, "ground_state": {"method": "r²SCAN+rVV10", "program": "dft", "energy_above_hull_meV_per_atom": 0, "magnetic_order": "none"}, "notes_on_the_results": {"notes": ["Without the coupling, neither edge is a threefold level that lies clear of the other bands, so no split-off energy is given.", "Spins at the valence edge: the band's two branches lie within 1 meV of each other. The edge lies 0.143 Å⁻¹ from the zone-boundary point k = (0.5, 0.5, 0.5), where time reversal makes them meet, and 2.0 meV higher than the band there. That is more than the splitting, so the edge has been moved by something else, and no linear coefficient describes it.", "Spins at the conduction edge: the band's two branches lie 16 meV apart. The edge lies 0.152 Å⁻¹ from the zone-boundary point k = (0.5, 0.5, 0.5), where time reversal makes them meet, and 7.8 meV lower than the band there. Near that point they part by 2αk, with a linear coefficient α of 0.10 eV Å roughly along [2 1 −2], 0.07 roughly along [3 −2 1], and under 0.05 at right angles to both. The spins point towards the point or away from it, in a radial pattern, one way where k lies roughly along [0 3 −1] and the other way where it lies across that. Their component along any one axis makes up at most 59% of their squared length, with each direction of k weighted by its splitting squared. The points that are equivalent to it, or nearly, have other axes, and over them all the share is 46%. Rashba's pattern makes up 15% of the spins' squared length, with the same weights."]}, "run_times": {"this_property": ["r²SCAN single point (22 atoms, 48 k-points): 14 s on 4 vCPUs (AMD EPYC).", "r²SCAN single point (22 atoms, 160 k-points): 11 s on 16 vCPUs (AMD EPYC).", "r²SCAN single point with band energies, 2 runs (22 atoms, 48 k-points): 10 s (bands at 36 k-points) and 16 s (bands at 71 k-points) on 16 vCPUs (AMD EPYC).", "r²SCAN single point with band energies (22 atoms, 48 k-points, bands at 25 k-points): 24 s on 4 vCPUs (AMD EPYC).", "r²SCAN+SOC single point with band energies (22 atoms, 48 k-points, with a search for the band edges over many further k-points): 62 s on 16 vCPUs (AMD EPYC).", "Together these used 29 vCPU-minutes."]}}